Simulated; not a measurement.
{"formula": "ZrPt2Al4", "space_group": "Pnma", "property": "Bader charges", "method": {"name": "r²SCAN, with Bader's analysis of the density", "program": "our DFT code", "known_error": "In our tests on over 100 crystals, our DFT code's and VASP's mean charges of an element differed by 0.01 e in the median, and by about 0.3 e at most, in perchlorates, where our DFT code's match a calculation with all the electrons."}, "notes": ["Sites are numbered by element in the order of the structure's list, and are given only where an element's atoms differ by 0.05 e or more.", "A Bader charge is not an oxidation state: in a salt it's usually smaller, and in an alloy it also counts how the atoms share the space.", "Our own script averages the atoms' charges, and gives any maximum of the density on a bond between two like atoms of a non-metal or metalloid to those atoms.", "Electrons between the atoms, as in an electride, count as an atom's unless the density has a maximum there.", "The values leave out spin–orbit coupling."], "values": {"mean_charges_e": {"Zr": 1.43, "Pt": -4.02, "Al": 1.65}, "charges_of_unlike_sites_e": {"Pt1": -4.12, "Pt2": -3.93, "Al1": 1.98, "Al2": 1.42, "Al3": 1.89, "Al4": 1.33}, "mean_basin_volumes_Å3": {"Zr": 15.5, "Pt": 34.1, "Al": 8.0}}, "structure": {"cell": {"a": 16.778, "b": 4.171, "c": 6.614}, "sites": [["Zr", "4c", 0.1408, 0.25, 0.0099], ["Pt", "4c", 0.2157, 0.25, 0.5348], ["Pt", "4c", 0.4632, 0.25, 0.7451], ["Al", "4c", 0.0675, 0.25, 0.4794], ["Al", "4c", 0.3061, 0.25, 0.2357], ["Al", "4c", 0.3156, 0.25, 0.8237], ["Al", "4c", 0.4654, 0.25, 0.3609]], "relaxed_in": "r²SCAN", "starting_structure": "a calculated one from the Alexandria database"}, "ground_state": {"method": "r²SCAN", "program": "our DFT code", "energy_above_hull_meV_per_atom": 32, "magnetic_order": "none"}, "run_times": {"this_property": ["Our DFT code, r²SCAN single point with Bader charges (28 atoms, 192 k-points): 66 s on 16 vCPUs (Intel Xeon)."]}}